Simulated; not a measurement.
{"formula": "Pt2AuGe4", "space_group": "C2/m", "property": "electric field gradients and quadrupole couplings", "method": {"name": "r²SCAN", "program": "dft", "known_error": "These runs use's own PAW data, which differ from the ground state's."}, "notes": ["The gradients are for atoms at rest. Vzz is the tensor's principal value of largest size. A coupling is the size of eQVzz/h, for the isotope's tabulated quadrupole moment Q (Stone, IAEA, INDC(NDS)-0833, 2021). A site's number counts its element's sites in the structure's order.", "Spin–orbit coupling is left out, which can move the gradients at and beside Pt and Au. In our tests it moved some heavy elements' by next to nothing, and Bi's in Bi₂Se₃ by over half.", "We haven't compared a gradient at Pt with measurement, so the known error doesn't cover it."], "caution": "Some of these results are doubtful; see the notes after them.", "values": {"sites": {"Pt": {"Vzz_1e21_V_per_m2": 3.57, "asymmetry": 0.17}, "Au": {"Vzz_1e21_V_per_m2": -23.0, "asymmetry": 0.8, "Vzz_axis": "at 47° to its shortest bond (to Ge)", "isotope": "197Au", "quadrupole_coupling_size_MHz": 304, "highest_NQR_line_MHz": 167}, "Ge1": {"Vzz_1e21_V_per_m2": 2.25, "asymmetry": 0.05, "isotope": "73Ge", "quadrupole_coupling_size_MHz": 10.7, "highest_NQR_line_MHz": 1.78}, "Ge2": {"Vzz_1e21_V_per_m2": 9.8, "asymmetry": 0.42, "isotope": "73Ge", "quadrupole_coupling_size_MHz": 46.4, "highest_NQR_line_MHz": 7.63}}}, "structure": {"cell": {"a": 7.269, "b": 4.022, "c": 9.341, "beta": 108.9}, "sites": [["Pt", "4i", 0.0747, 0, 0.3066], ["Au", "2a", 0, 0, 0], ["Ge", "4i", 0.2084, 0, 0.5964], ["Ge", "4i", 0.3651, 0, 0.1704]], "relaxed_in": "r²SCAN", "starting_structure": "a calculated one from the Alexandria database"}, "ground_state": {"method": "r²SCAN", "program": "dft", "energy_above_hull_meV_per_atom": 60, "magnetic_order": "none"}, "notes_on_the_results": {"notes": ["By Löwdin's projections in the DFT code, Au's d orbitals hold 9.58 electrons, and dxy + dx²−y² − (dxz + dyz)/2 − dz² is +0.05, with z along the axis of Vzz. These counts move charge from anions to cations, so they compare only between sites with like neighbours, and to about 0.03 electron. A positive imbalance makes Vzz more positive, but uneven p orbitals, which aren't counted, often outweigh it.", "The gradient at Pt is what is left of large parts that cancel.", "The gradient at Au is less sure than the known error says. Those of linear gold(I) were 11 to 38% too small, and those of square-planar gold(III) up to 1.9 mm/s off, most of all where the measured one is near zero.", "At Pt, Ge1 and Ge2, a coarser mesh of k-points may change the gradient by up to a quarter, or by 0.04 × 10²¹ V/m² where it is small."]}, "run_times": {"this_property": ["r²SCAN single point with electric field gradients (7 atoms, 3,200 k-points): 52 s on 16 vCPUs (Intel Xeon).", "r²SCAN single point with electric field gradients on a coarser k-mesh as a check (7 atoms, 1,536 k-points): 2.0 min on 4 vCPUs (Intel Xeon).", "r²SCAN single point (7 atoms, 720 k-points): 14 s on 16 vCPUs (AMD EPYC).", "Together these used 26 vCPU-minutes."]}}